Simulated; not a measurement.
{"formula": "LaAlGe", "space_group": "P-6m2", "property": "plasma frequency and Fermi velocity", "method": {"name": "r²SCAN", "program": "The DFT code and BoltzTraP2 26.3.1", "known_error": "In our tests on 28 metals, its plasma frequencies missed the measured ones by 13% in the median and were mostly too high, most of all in the magnets Fe and FeSn, at 1.7 and 2.6 times the measured."}, "notes": ["BoltzTraP2 interpolated the bands from 1365 irreducible k-points. The sums over the Fermi surface are at 300 K, without spin–orbit coupling. The plasma frequency is Drude's, unscreened. All electrons are taken to have one mean free path λ, which isn't calculated. Correlations that make electrons heavier are left out."], "values": {"plasma_frequency_eV": 2.31, "rms_fermi_velocity_1e5_m_per_s": 4.91, "resistivity_times_mean_free_path_1e-16_ohm_m2": 48.3, "lowest_plasma_frequency_eV": 2.14, "highest_plasma_frequency_eV": 2.39, "resistivity_times_mean_free_path_along_best_axis_1e-16_ohm_m2": 45.9, "resistivity_times_mean_free_path_along_worst_axis_1e-16_ohm_m2": 54.2}, "structure": {"cell": {"a": 4.288, "c": 4.46}, "sites": [["La", "1a", 0, 0, 0], ["Al", "1d", "1/3", "2/3", 0.5], ["Ge", "1f", "2/3", "1/3", 0.5]], "relaxed_in": "r²SCAN", "starting_structure": "a calculated one from the Alexandria database"}, "ground_state": {"method": "r²SCAN", "program": "dft", "energy_above_hull_meV_per_atom": 15, "magnetic_order": "none"}, "notes_on_the_results": {"notes": ["The plasma frequency is 2.39 eV in the ab plane and 2.14 along c, with a root mean square of 2.31. On their own k-mesh, these sums have 0.20 states per eV and atom at the Fermi level.", "The resistivity times λ is 45.9 × 10⁻¹⁶ Ω m² in the ab plane and 54.2 along c, with a harmonic mean of 48.3.", "The remaining notes are on the crystal's structure and ground state.", "The crystal lies 15 meV per atom above another structure of this formula, a measured one (COD 4343609) in space group I4_1md."]}, "run_times": {"this_property": ["r²SCAN single point with band energies, 6 runs (3 atoms, 9×9×9 k-mesh): from 8 s (bands at 96 k-points) to 14 s (bands at 320 k-points) on 4 vCPUs (AMD EPYC), summing to 71 s.", "r²SCAN single point with band energies (3 atoms, 9×9×9 k-mesh, bands at 1,365 k-points): 8 s on 16 vCPUs (AMD EPYC).", "BoltzTraP2, band interpolation and Boltzmann transport, 4 runs (3 atoms, 3 bands): from 5 s (96 irreducible k-points) to 16 s (1,365 irreducible k-points) on 4 vCPUs (Intel Xeon), summing to 35 s.", "Together these used 9.2 vCPU-minutes."]}}